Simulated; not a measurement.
{"formula": "PbGeS3", "space_group": "P2_1/c", "property": "electric field gradients and quadrupole couplings", "method": {"name": "r²SCAN+rVV10", "program": "dft", "known_error": "In our tests on 74 crystals, 83 quadrupole couplings of various elements lay typically 10% from the measured ones, and within 25% four times in five, though small ones can be far off."}, "notes": ["The gradients are for atoms at rest. Vzz is the tensor's principal value of largest size. A coupling is the size of eQVzz/h, for the isotope's tabulated quadrupole moment Q (Stone, IAEA, INDC(NDS)-0833, 2021). A site's number counts its element's sites in the structure's order.", "Spin–orbit coupling is left out, which can move the gradients at and beside Pb. In our tests it moved some heavy elements' by next to nothing, and Bi's in Bi₂Se₃ by over half.", "We haven't compared a gradient at Pb with measurement, so the known error doesn't cover it.", "The remaining notes are on the crystal's structure and ground state.", "The gap in r²SCAN+rVV10 is typically 20 to 30% too narrow, by our tests."], "caution": "Some of these results are doubtful; see the notes after them.", "values": {"sites": {"Pb": {"Vzz_1e21_V_per_m2": -15.7, "asymmetry": 0.54}, "Ge": {"Vzz_1e21_V_per_m2": 4.62, "asymmetry": 0.89, "isotope": "73Ge", "quadrupole_coupling_size_MHz": 21.9, "highest_NQR_line_MHz": 3.41}, "S1": {"Vzz_1e21_V_per_m2": 13.4, "asymmetry": 0.38, "Vzz_axis": "towards a neighbouring Ge", "isotope": "33S", "quadrupole_coupling_size_MHz": 22.5, "highest_NQR_line_MHz": 11.5}, "S2": {"Vzz_1e21_V_per_m2": 12.4, "asymmetry": 0.22, "Vzz_axis": "towards a neighbouring Ge", "isotope": "33S", "quadrupole_coupling_size_MHz": 20.8, "highest_NQR_line_MHz": 10.5}, "S3": {"Vzz_1e21_V_per_m2": -16.2, "asymmetry": 0.6, "Vzz_axis": "at 90° to its shortest bond (to Ge)", "isotope": "33S", "quadrupole_coupling_size_MHz": 27.2, "highest_NQR_line_MHz": 14.4}}}, "structure": {"cell": {"a": 7.247, "b": 10.397, "c": 6.853, "beta": 105.4}, "sites": [["Pb", "4e", 0.1389, 0.0809, 0.2805], ["Ge", "4e", 0.3187, 0.7055, 0.4916], ["S", "4e", 0.0573, 0.6785, 0.9135], ["S", "4e", 0.2312, 0.5064, 0.4135], ["S", "4e", 0.4862, 0.2187, 0.6902]], "relaxed_in": "r²SCAN+rVV10", "starting_structure": "a calculated one from the Materials Project"}, "ground_state": {"method": "r²SCAN+rVV10", "program": "dft", "energy_above_hull_meV_per_atom": 0, "magnetic_order": "none"}, "notes_on_the_results": {"notes": ["By Löwdin's projections, S1's p orbital along the axis of Vzz holds 1.30 electrons, and the two across it 1.66 each on average; S2's p orbital along the axis of Vzz holds 1.30 electrons, and the two across it 1.64 each on average; S3's p orbital along the axis of Vzz holds 1.80 electrons, and the two across it 1.37 each on average. These counts move charge from anions to cations, so they compare only between sites with like neighbours, and to about 0.03 electron. In our tests such counts followed large changes of a gradient, but not always those of about 10%.", "Where the asymmetry is near 1, Vzz's sign and axis say little.", "The remaining notes are on the crystal's structure and ground state.", "Learned potentials relaxed some other structures of this formula and put them higher, and DFT didn't calculate them, so one may still be lower."]}, "run_times": {"this_property": ["r²SCAN+rVV10 single point with electric field gradients (20 atoms, 90 k-points): 18 s on 16 vCPUs (AMD EPYC).", "r²SCAN+rVV10 single point (20 atoms, 90 k-points): 19 s on 16 vCPUs (AMD EPYC).", "Together these used 9.9 vCPU-minutes."]}}